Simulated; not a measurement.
{"formula": "LaTiSn", "space_group": "P4/nmm", "property": "electric field gradients and quadrupole couplings", "method": {"name": "r²SCAN", "program": "dft", "known_error": "In our tests on 74 crystals, none a known magnet or with a U, 83 quadrupole couplings lay typically 10% from the measured ones, but small ones can be far off, and in four salts with nearly degenerate d orbitals Fe's Mössbauer splittings were mostly 1.6 to 3 times too large."}, "notes": ["The gradients are for atoms at rest. Vzz is the tensor's principal value of largest size. A coupling is the size of eQVzz/h, for the isotope's tabulated quadrupole moment Q (Stone, IAEA, INDC(NDS)-0833, 2021).", "Spin–orbit coupling is left out, which can move the gradients at and beside Sn. In our tests it moved some heavy elements' by next to nothing, and Bi's in Bi₂Se₃ by over half.", "The remaining notes are on the crystal's structure and ground state.", "r²SCAN can give a metal moments that are too large, or that the real one lacks, and can choose the wrong order."], "caution": "Some of these results are doubtful; see the notes after them.", "structure": {"origin_choice": 2, "cell": {"a": 4.38, "c": 8.525}, "sites": [["La", "2c", 0.25, 0.25, 0.3519], ["Ti", "2a", 0.75, 0.25, 0], ["Sn", "2c", 0.25, 0.25, 0.7755]], "relaxed_in": "r²SCAN", "starting_structure": "a calculated one from the Alexandria database"}, "values": {"sites": {"La": {"Vzz_1e21_V_per_m2": -1.6, "asymmetry": 0.0, "Vzz_axis": "along c (towards a neighbouring Sn)", "isotope": "139La", "quadrupole_coupling_size_MHz": 7.97, "highest_NQR_line_MHz": 1.71}, "Ti": {"Vzz_1e21_V_per_m2": 0.99, "asymmetry": 0.29, "isotope": "49Ti", "quadrupole_coupling_size_MHz": 5.93, "highest_NQR_line_MHz": 1.26}, "Sn": {"Vzz_1e21_V_per_m2": 1.96, "asymmetry": 0.0}}}, "ground_state": {"method": "r²SCAN", "program": "dft", "energy_above_hull_meV_per_atom": 71, "magnetic_order": "ferrimagnetic"}, "notes_on_the_results": {"notes": ["At La, a coarser mesh of k-points changes the gradient by 5%.", "At Ti and Sn, a coarser mesh of k-points may change the gradient by up to a quarter, or by 0.04 × 10²¹ V/m² where it is small.", "The gradients are those of the magnetic state, whose order, uneven filling of the orbitals or slight distortion can give a site a gradient or an asymmetry that the structure's symmetry forbids. Where it makes a site's atoms differ, the largest is given. Vzz runs from −1.60 to +1.24 at La, from −0.55 to +0.99 at Ti and from +1.48 to +1.96 at Sn. An NQR line leaves out the hyperfine field of that order, which would split it.", "The remaining notes are on the crystal's structure and ground state.", "In its magnetic order, a distortion shifts atoms by up to 0.01 Å, which is averaged out in the structure that is given."]}, "run_times": {"this_property": ["r²SCAN single point with electric field gradients, 2 runs (24 atoms, spin-polarised): 2.3 min (128 k-points) and 4.4 min (288 k-points) on 16 vCPUs (Intel Xeon)."]}}